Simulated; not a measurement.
{"formula": "RbTlCu2I4", "space_group": "I222", "property": "relaxed structure and formation energy", "method": {"name": "r²SCAN+rVV10", "program": "our DFT code"}, "notes": ["A learned potential took the relaxation's first steps, and DFT finished it. No distortion of lower symmetry was looked for, except any that an order of spins or orbitals brings, so the crystal may be unstable against one.", "The values with spin–orbit coupling rest on a further run, with no atom moved. All the others leave it out. In our tests on six compounds, our DFT code and VASP differed by 0.01 eV per atom on average in the coupling's effect on the formation energy.", "The hull is built from a list of measured and predicted phases of these elements, in the same method. Most of those were relaxed by a learned potential and then loosely by DFT, which in a few left the potential's cell as it was.", "In our tests the cohesive energies of 22 transition metals missed by 0.4 eV per atom on average, and a compound carries its elements' errors in proportion.", "Without spin–orbit coupling, which lowers free atoms of Tl, Pb, Bi and Po, the cohesive energy is too high.", "The formation energy is relative to bcc Rb, hcp Tl, fcc Cu and solid I₂.", "Our list of phases has no other structure of this formula, so none was compared.", "r²SCAN binds monovalent Cu in halides too weakly against divalent Cu and the metal, by 0.3 to 0.5 eV for each Cu atom in our tests against measurement. So it makes the real CuCl, CuBr and CuI unstable, and halides with less Cu too stable.", "r²SCAN+rVV10 puts Cu's and Ag's filled d levels too high, so such a compound's gap is typically 1 to 2 eV too narrow, and can close.", "With spin–orbit coupling a gap in r²SCAN+rVV10 is usually too narrow, so it needn't be nearer the real one than the gap without."], "structure": {"cell": {"a": 8.316, "b": 8.515, "c": 8.254}, "sites": [["Rb", "2a", 0, 0, 0], ["Tl", "2c", 0, 0, 0.5], ["Cu", "4j", 0, 0.5, 0.1534], ["I", "8k", 0.2029, 0.3052, 0.7797]], "relaxed_in": "r²SCAN+rVV10", "before_relaxation": {"source": "a calculated one from the Alexandria database", "space_group": "I222", "cell": {"a": 8.434, "b": 8.858, "c": 8.955}, "sites": [["Rb", "2a", 0, 0, 0], ["Tl", "2c", 0, 0, 0.5], ["Cu", "4j", 0, 0.5, 0.1465], ["I", "8k", 0.2047, 0.3114, 0.8002]]}}, "values": {"formation_energy_eV_per_atom": -0.625, "energy_above_hull_meV_per_atom": 86, "cohesive_energy_eV_per_atom": 2.78, "band_gap_eV": 2.66, "gap_is_direct": false, "least_direct_gap_eV": 2.75, "density_g_per_cm3": 5.25, "volume_Å3_per_atom": 36.53, "magnetic_order": "none", "formation_energy_with_spin_orbit_eV_per_atom": -0.593, "band_gap_with_spin_orbit_eV": 2.12, "least_direct_gap_with_spin_orbit_eV": 2.18, "dimensions_of_bonding": 3, "is_polar": false, "nearest_neighbours_Å": {"Cu–I": 2.43, "Tl–I": 3.49, "Rb–I": 3.59}, "neighbours": {"Rb": "8 I (4 at 3.59 and 4 at 3.77 Å) and 2 Tl at 4.13 Å", "Tl": "8 I (4 at 3.49 and 4 at 3.86 Å) and 2 Rb at 4.13 Å", "Cu": "2 I at 2.43 Å and 1 Cu at 2.53 Å", "I": "1 Cu at 2.43 Å, 2 Tl at 3.49 and 3.86 Å and 2 Rb at 3.59 and 3.77 Å"}, "lowest_mixture_of_other_formulas": [{"formula": "Tl2CuI3", "space_group": "Pnnm", "share_of_atoms": 0.375, "formation_energy_eV_per_atom": -0.561, "structure_is_from": "the Materials Project"}, {"formula": "Cu4I5", "space_group": "I-4", "share_of_atoms": 0.338, "formation_energy_eV_per_atom": -0.215, "structure_is_from": "OQMD"}, {"formula": "RbI", "space_group": "Fm-3m", "share_of_atoms": 0.25, "formation_energy_eV_per_atom": -1.71, "structure_is_from": "the Materials Project"}, {"formula": "Cu", "share_of_atoms": 0.037}], "energy_above_that_mixture_meV_per_atom": 86}, "notes_on_the_results": {"notes": ["Through its 8 I, Tl shares corners with 8 Tl. That count leaves out Rb and Cu.", "No moments survive from a start with parallel spins.", "The band gap is indirect, from a point near k = (0, 0.8, 0) to a point near k = (0, 0.33, 0.19). The least direct gap lies at a point near k = (0, 0.42, 0). Here k is in the reciprocal axes of the conventional cell."], "on_the_method": {"known_error": "On compounds with a large volume per atom in our tests, it missed measured formation enthalpies by 0.06 eV per atom and volumes by 1.7% on average. Its competing phases and elements may have used any of our builds. Put on one zero, their energies agreed within 0.13 meV per atom in nine of ten, but about one magnetic run in fifty ended in another state."}}, "run_times": {"relaxation_and_ground_state": ["The learned potential PET-MAD, first guess at the structure, which DFT may not use (8 atoms): 11 s on 4 vCPUs (Intel Xeon).", "Our DFT code, r²SCAN+rVV10 single point, 2 runs (8 atoms, 3×3×3 k-mesh): 10 s and 20 s (spin-polarised) on 4 vCPUs (Intel Xeon).", "Our DFT code, r²SCAN+rVV10 relaxation (8 atoms, 3×3×3 k-mesh, 7 steps): 31 s on 4 vCPUs (Intel Xeon).", "Our DFT code, r²SCAN+rVV10 relaxation (8 atoms, 5×5×5 k-mesh, 5 steps): 12 s on 16 vCPUs (Intel Xeon).", "Our DFT code, r²SCAN+rVV10 single point with band energies, 3 runs (8 atoms, 32 k-points): from 31 s (bands at 56 k-points) to 42 s (bands at 15 k-points) on 4 vCPUs (Intel Xeon), summing to 1.7 min.", "Our DFT code, r²SCAN+rVV10+SOC single point with band energies, 2 runs (8 atoms, 3×3×3 k-mesh): 20 s (bands at 12 k-points) and 24 s (with a search for the band edges over many further k-points) on 16 vCPUs (Intel Xeon).", "Together these used 27 vCPU-minutes."]}}